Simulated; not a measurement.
{"formula": "HfTe", "space_group": "I4_1md", "property": "band gap", "method": {"name": "HSE06, without phonons or spin–orbit coupling, but for the values that name the coupling", "program": "dft", "known_error": "In our tests HSE06 closed several narrow gaps, of up to 0.3 eV, and an optical one of 0.75 eV. A zero can also be false where the real crystal has a lower symmetry."}, "notes": ["The calculation keeps the crystal's symmetry, so it could miss a gap that needs orbitals or charges to order, or atoms to pair."], "caution": "The crystal's structure or ground state is in some doubt; see the notes after the results.", "values": {"band_gap_eV": 0.0, "band_gap_with_spin_orbit_eV": 0.0}, "structure": {"cell": {"a": 3.791, "c": 13.076}, "sites": [["Hf", "4a", 0, 0, 0], ["Te", "4a", 0, 0, 0.4168]], "relaxed_in": "r²SCAN", "starting_structure": "a calculated one from the Alexandria database"}, "ground_state": {"method": "r²SCAN", "program": "dft", "energy_above_hull_meV_per_atom": 66, "band_gap_eV": 0.0, "band_gap_with_spin_orbit_eV": 0.0, "magnetic_order": "none"}, "notes_on_the_results": {"notes": ["The bands touch, cross or nearly do, so any gap is under 0.05 eV.", "The band edges aren't followed once the gap has closed, so how far the bands overlap or have crossed is unknown.", "When HSE06 is made self-consistent with spin–orbit coupling, any gap is still under 0.05 eV.", "The remaining notes are on the crystal's structure and ground state.", "Another structure of this formula, one from Alexandria in space group P4/nmm, lies 38 meV per atom below the crystal.", "The ground state's bands, in r²SCAN, touch or overlap only slightly, and that functional can close a real gap."]}, "run_times": {"this_property": ["HSE06 single point with band energies (4 atoms, 147 k-points, bands at 7 k-points): 20 s on 16 vCPUs (Intel Xeon).", "HSE06+SOC single point with band energies (4 atoms, 147 k-points, bands at 3 k-points): 2.9 min on 16 vCPUs (Intel Xeon).", "Together these used 51 vCPU-minutes."]}}